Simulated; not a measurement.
{"formula": "TiSbS4", "space_group": "C2/m", "property": "electric field gradients and quadrupole couplings", "method": {"name": "r²SCAN+rVV10", "program": "dft", "known_error": "In our tests on 74 crystals, 83 quadrupole couplings of various elements lay typically 10% from the measured ones, and within 25% four times in five, though small ones can be far off."}, "notes": ["The gradients are for atoms at rest. Vzz is the tensor's principal value of largest size. A coupling is the size of eQVzz/h, for the isotope's tabulated quadrupole moment Q (Stone, IAEA, INDC(NDS)-0833, 2021). A site's number counts its element's sites in the structure's order.", "Spin–orbit coupling is left out, which can move the gradients at and beside Sb. In our tests it moved some heavy elements' by next to nothing, and Bi's in Bi₂Se₃ by over half."], "caution": "Some of these results are doubtful; see the notes after them.", "values": {"sites": {"Ti": {"Vzz_1e21_V_per_m2": -1.26, "asymmetry": 0.2, "isotope": "49Ti", "quadrupole_coupling_size_MHz": 7.54, "highest_NQR_line_MHz": 1.61}, "Sb": {"Vzz_1e21_V_per_m2": 2.96, "asymmetry": 0.87, "Vzz_axis": "at 61° to its shortest bond (to S)", "isotope": "121Sb", "quadrupole_coupling_size_MHz": 38.8, "highest_NQR_line_MHz": 10.5}, "S1": {"Vzz_1e21_V_per_m2": -10.1, "asymmetry": 0.16, "isotope": "33S", "quadrupole_coupling_size_MHz": 16.9, "highest_NQR_line_MHz": 8.48}, "S2": {"Vzz_1e21_V_per_m2": 9.68, "asymmetry": 0.28, "isotope": "33S", "quadrupole_coupling_size_MHz": 16.3, "highest_NQR_line_MHz": 8.23}}}, "structure": {"cell": {"a": 13.272, "b": 3.556, "c": 6.297, "beta": 118.79}, "sites": [["Ti", "2a", 0, 0, 0], ["Sb", "2d", 0, 0.5, 0.5], ["S", "4i", 0.1244, 0, 0.4383], ["S", "4i", 0.381, 0, 0.0369]], "relaxed_in": "r²SCAN+rVV10", "starting_structure": "a calculated one from the Alexandria database"}, "ground_state": {"method": "r²SCAN+rVV10", "program": "dft", "energy_above_hull_meV_per_atom": 54, "magnetic_order": "none"}, "notes_on_the_results": {"notes": ["By Löwdin's projections, Sb's p orbital along the axis of Vzz holds 0.78 electrons, and the two across it 0.80 each on average. These counts move charge from anions to cations, so they compare only between sites with like neighbours, and to about 0.03 electron. In our tests an imbalance of under 0.2 electron followed the gradient poorly.", "At Ti, S1 and S2, a coarser mesh of k-points may change the gradient by up to a quarter, or by 0.04 × 10²¹ V/m² where it is small.", "Where the asymmetry is near 1, Vzz's sign and axis say little."]}, "run_times": {"this_property": ["r²SCAN+rVV10 single point with electric field gradients, 2 runs (6 atoms): 12 s (1,536 k-points) and 22 s (3,072 k-points) on 16 vCPUs (AMD EPYC).", "r²SCAN+rVV10 single point (6 atoms, 768 k-points): 11 s on 16 vCPUs (AMD EPYC).", "Together these used 12 vCPU-minutes."]}}